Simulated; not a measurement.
{"material": "amorphous SiO₂/largely crystalline HfO₂ with an oxide layer of 75% Al and 25% La", "family": "dipole layers between amorphous silica and largely crystalline hafnia", "design": {"dopant": "Al", "codopant": "La", "share": 25}, "added_cations_1e14_per_cm2": {"Al": 5.44, "La": 1.81}, "method": "Learned potentials made this structure. NEP89 quenched the two films, and PET-MAD relaxed them, and then, with every mass set to 25 u, melted the middle of the stack at 5000 K, held it at 3200 K for 4.5 ps, cooled it to 1400 K in 9 ps and then to 100 K, and relaxed it. r²SCAN at 500 eV (PAW, Γ point, dipole correction) then relaxed it for up to 12 steps, towards 0.12 eV/Å. Atoms tagged 0 stayed where the potentials put them, and those tagged 2 moved as one body. The undoped stacks' and crystalline oxides' values were calculated beforehand in the DFT code, with the same PAW files. A threshold shift is the vacuum step of a blank, which is the same stack with a layer of HfO₂, less this stack's.", "check_against_measurements": "This method missed its check: for six elements, differences between mean shifts were 0.32 V off, where 0.25 was allowed and predicting no change gives 0.44. That supports a large change's direction, and not its size. The other quantities are unchecked. Measured with Al alone, in other stacks: +40 mV for each 10¹⁴/cm² (Suarez-Segovia et al., IEEE Electron Device Letters), and +0.12 V for 0.56 nm of its oxide (Zheng et al., IEEE Transactions on Electron Devices, 2022).", "limits": "There is no silicon channel, gate metal or fixed charge, and the layer was put at the interface by hand. The potentials have no explicit long-range electrostatics. PET-MAD's energies favour large dipoles more than r²SCAN's do, so it probably exaggerates differences between layers. The slab's free faces can set its gap. The melt's height is fixed by an assumed volume for each oxide, which the added thickness mostly repeats.", "note": "This is one small glass. Its step scatters from glass to glass by 0.6 to 1.2 V, depending on the layer, so only the mean of many is a prediction. A state's shares are as the DFT code divides it among the atoms, and another division would give other shares.", "zero_of_the_shifts": "The blank only adds HfO₂ to HfO₂, which should shift nothing, yet its vacuum step lies 0.26 ± 0.05 V from that of the stack with no layer, for an unknown cause. So the zero of these shifts is unsure by about that much, and those from the blank were mostly more negative than the measured ones. This layer's mean shift is negative from the blank and positive from the stack with no layer, so the calculation doesn't show which way it moves a threshold.", "threshold_shift_of_all_cells_V": {"mean": -0.22, "standard_error": 0.081, "cells": 126, "mean_from_the_stack_with_no_layer": 0.052}, "r2SCAN": {"vacuum_step_hafnia_less_silica_eV": -1.685, "slab_gap_eV": 4.207, "highest_filled_state_shares": {"O": 0.95, "Si": 0.0, "Hf": 0.03, "La": 0.0, "Al": 0.02}, "lowest_empty_state_shares": {"O": 0.4, "Si": 0.0, "Hf": 0.59, "La": 0.0, "Al": 0.0}, "threshold_shift_V": 0.115, "largest_force_left_eV_per_angstrom": 0.049, "dopants": {"Al": {"effective_coordination_number": 4.21, "oxygen_bond_angstrom": 1.793, "share_of_its_oxygens_on_Si": 0.3, "share_of_its_oxygens_on_Hf": 0.6}, "La": {"effective_coordination_number": 5.08, "oxygen_bond_angstrom": 2.404, "share_of_its_oxygens_on_Si": 0.27, "share_of_its_oxygens_on_Hf": 0.55}}, "Si_O_Si_bridges": 44, "oxygens_on_one_Si": 8, "O_O_bonds": 0}, "structure_from_the_learned_potentials": {"cell_angstrom": [10.5, 10.5, 29.0], "elements": "O Si Si O O Si Si O O Si O O O O O O Si Si O O O O O Si O O O O O Si O O Si Si Si O O O O O Si O Si O O Si O Si O O O O O O Si Si Si O Si O Si O O O O O Si Si Si O O O O O O O Hf O O Hf Hf O Hf O Hf O O Hf O O O Hf O O Hf O Hf O O Hf O O O O Hf O O O Hf Hf O O O Hf O Hf O Hf O O O Hf O Hf O Hf O O O Hf O O Hf O O Hf O Hf O O O Hf O O O La Al O O O O Al Al Al O O O O O O O Al Al La", "tags": "01110110100100100000110011110000010110001101001101000110001101001101100012212112121121211212222111121122221221122221211121122112121112212211212211111111111111111111", "positions_angstrom": [[3.617, 1.126, 7.481], [10.271, 2.911, 10.993], [6.46, 1.425, 10.963], [7.568, 0.716, 10.029], [2.63, 7.328, 5.654], [6.941, 5.711, 11.686], [3.51, 0.958, 11.304], [6.095, 4.151, 5.891], [6.958, 4.268, 12.348], [1.507, 3.139, 6.277], [9.418, 0.23, 6.108], [1.982, 8.393, 10.092], [2.141, 4.634, 6.038], [0.182, 6.115, 6.1], [6.09, 2.834, 10.243], [10.441, 2.784, 5.945], [6.279, 2.517, 6.082], [1.749, 6.162, 6.43], [7.219, 9.412, 6.96], [8.988, 1.961, 8.031], [2.633, 10.088, 11.974], [7.817, 9.106, 12.313], [2.459, 2.173, 5.38], [8.832, 9.543, 7.061], [5.568, 5.254, 15.79], [1.817, 7.651, 12.702], [5.306, 8.303, 11.357], [0.021, 9.325, 11.91], [9.32, 8.074, 6.665], [2.61, 7.685, 8.75], [4.846, 8.746, 6.421], [6.202, 2.205, 7.68], [6.778, 5.261, 6.882], [6.377, 8.358, 12.626], [9.443, 6.507, 7.036], [9.326, 2.914, 12.356], [7.004, 1.727, 12.462], [1.699, 2.822, 7.872], [9.465, 6.393, 8.668], [7.808, 2.2, 5.63], [9.294, 9.097, 13.035], [5.77, 5.931, 10.581], [3.26, 8.761, 6.198], [8.308, 6.061, 10.949], [5.09, 1.649, 5.365], [9.194, 1.832, 6.406], [2.87, 1.518, 9.948], [1.567, 8.802, 11.605], [9.324, 9.931, 8.559], [9.714, 4.05, 9.964], [3.969, 6.852, 9.064], [2.619, 8.9, 7.675], [6.53, 4.688, 8.382], [10.085, 1.443, 10.297], [7.829, 3.051, 12.971], [3.077, 2.262, 8.508], [6.088, 8.315, 7.327], [6.265, 6.781, 6.837], [9.629, 5.669, 10.101], [1.218, 3.185, 11.57], [3.602, 1.123, 5.85], [3.33, 1.762, 12.692], [8.343, 5.433, 6.537], [1.749, 6.509, 8.038], [5.063, 0.582, 11.053], [0.334, 6.228, 10.989], [5.746, 3.326, 8.759], [8.99, 0.878, 9.25], [5.242, 7.357, 10.016], [5.972, 8.356, 8.96], [3.092, 10.142, 5.347], [4.138, 3.494, 8.608], [9.365, 6.254, 18.946], [0.244, 7.941, 21.629], [0.293, 9.692, 23.584], [7.405, 4.021, 17.606], [1.659, 9.691, 22.109], [5.696, 8.873, 13.955], [3.374, 3.048, 15.313], [6.908, 2.684, 22.128], [10.397, 8.098, 19.63], [5.496, 0.939, 21.639], [7.566, 5.981, 18.049], [9.354, 10.074, 14.323], [9.5, 4.435, 23.22], [0.45, 2.712, 15.992], [8.352, 9.688, 23.649], [10.184, 0.861, 15.695], [8.545, 1.258, 16.975], [8.019, 4.434, 21.841], [1.292, 6.258, 20.038], [6.908, 6.185, 22.127], [3.094, 9.689, 23.643], [8.354, 6.188, 23.649], [1.659, 2.69, 22.106], [3.831, 0.029, 14.973], [5.331, 7.781, 19.514], [5.748, 0.768, 17.515], [1.051, 4.817, 17.719], [6.911, 9.686, 22.123], [0.268, 6.989, 15.841], [6.542, 9.554, 20.06], [5.538, 2.684, 23.6], [5.492, 4.434, 21.641], [1.658, 6.191, 22.109], [2.774, 7.941, 21.825], [6.822, 6.308, 19.923], [8.022, 7.936, 21.836], [9.498, 7.937, 23.219], [3.837, 4.207, 19.733], [3.514, 3.908, 17.734], [5.494, 7.93, 21.64], [8.352, 2.684, 23.653], [9.5, 0.938, 23.218], [5.538, 6.183, 23.6], [2.313, 9.723, 18.205], [0.242, 4.44, 21.628], [5.444, 0.64, 19.499], [8.001, 3.347, 14.528], [6.03, 2.696, 16.041], [0.295, 2.69, 23.585], [1.555, 2.736, 17.695], [4.894, 2.588, 19.735], [4.241, 4.438, 23.221], [5.537, 9.687, 23.59], [1.711, 6.649, 16.971], [8.174, 5.808, 15.89], [2.776, 0.938, 21.823], [2.961, 1.167, 17.607], [4.241, 7.937, 23.221], [3.04, 5.894, 15.667], [4.125, 6.195, 19.459], [0.147, 4.721, 19.51], [2.772, 4.443, 21.825], [0.294, 6.188, 23.586], [4.385, 1.475, 16.152], [0.247, 0.944, 21.627], [4.242, 0.937, 23.22], [4.103, 9.573, 19.23], [10.256, 2.758, 18.893], [8.025, 0.937, 21.833], [9.25, 0.971, 18.888], [3.095, 2.69, 23.636], [3.095, 6.191, 23.64], [9.537, 7.513, 13.49], [1.451, 3.342, 13.798], [2.739, 0.396, 13.694], [0.519, 0.488, 17.518], [3.145, 8.261, 17.04], [6.712, 6.761, 12.9], [1.214, 0.87, 14.327], [9.547, 6.274, 14.886], [7.049, 4.255, 15.729], [0.412, 6.576, 12.671], [1.443, 9.544, 20.004], [1.969, 3.291, 19.813], [6.239, 7.485, 17.678], [0.855, 8.257, 17.951], [7.407, 1.704, 19.245], [9.18, 9.585, 19.407], [0.07, 5.268, 13.793], [4.018, 4.494, 16.115], [7.026, 2.163, 17.472], [4.92, 7.614, 15.623]]}, "structure_after_r2SCAN": {"cell_angstrom": [10.5, 10.5, 29.0], "elements": "O Si Si O O Si Si O O Si O O O O O O Si Si O O O O O Si O O O O O Si O O Si Si Si O O O O O Si O Si O O Si O Si O O O O O O Si Si Si O Si O Si O O O O O Si Si Si O O O O O O O Hf O O Hf Hf O Hf O Hf O O Hf O O O Hf O O Hf O Hf O O Hf O O O O Hf O O O Hf Hf O O O Hf O Hf O Hf O O O Hf O Hf O Hf O O O Hf O O Hf O O Hf O Hf O O O Hf O O O La Al O O O O Al Al Al O O O O O O O Al Al La", "tags": "01110110100100100000110011110000010110001101001101000110001101001101100012212112121121211212222111121122221221122221211121122112121112212211212211111111111111111111", "positions_angstrom": [[3.617, 1.126, 7.481], [10.325, 2.892, 10.932], [6.483, 1.424, 10.946], [7.624, 0.744, 10.044], [2.63, 7.328, 5.654], [6.983, 5.712, 11.68], [3.565, 0.927, 11.26], [6.095, 4.151, 5.891], [7.026, 4.274, 12.358], [1.507, 3.139, 6.277], [9.418, 0.23, 6.108], [1.98, 8.4, 10.061], [2.141, 4.634, 6.038], [0.182, 6.115, 6.1], [6.095, 2.838, 10.244], [10.441, 2.784, 5.945], [6.279, 2.517, 6.082], [1.749, 6.162, 6.43], [7.219, 9.412, 6.96], [8.988, 1.961, 8.031], [2.676, 10.071, 11.904], [7.856, 9.07, 12.182], [2.459, 2.173, 5.38], [8.832, 9.543, 7.061], [5.65, 5.155, 15.621], [1.846, 7.661, 12.66], [5.29, 8.291, 11.349], [0.043, 9.318, 11.832], [9.32, 8.074, 6.665], [2.61, 7.685, 8.75], [4.846, 8.746, 6.421], [6.202, 2.205, 7.68], [6.778, 5.261, 6.882], [6.416, 8.374, 12.564], [9.443, 6.507, 7.036], [9.36, 2.851, 12.27], [6.999, 1.724, 12.454], [1.699, 2.822, 7.872], [9.465, 6.393, 8.668], [7.808, 2.2, 5.63], [9.316, 9.056, 12.935], [5.81, 5.932, 10.573], [3.26, 8.761, 6.198], [8.359, 6.056, 10.96], [5.09, 1.649, 5.365], [9.194, 1.832, 6.406], [2.894, 1.497, 9.93], [1.587, 8.809, 11.566], [9.324, 9.931, 8.559], [9.737, 4.038, 9.931], [3.969, 6.852, 9.064], [2.619, 8.9, 7.675], [6.53, 4.688, 8.382], [10.177, 1.423, 10.234], [7.888, 3.018, 12.92], [3.077, 2.262, 8.508], [6.088, 8.315, 7.327], [6.265, 6.781, 6.837], [9.659, 5.655, 10.082], [1.274, 3.184, 11.493], [3.602, 1.123, 5.85], [3.424, 1.722, 12.656], [8.343, 5.433, 6.537], [1.749, 6.509, 8.038], [5.113, 0.542, 10.991], [0.4, 6.216, 10.912], [5.746, 3.326, 8.759], [9.028, 0.878, 9.242], [5.248, 7.346, 10.006], [5.972, 8.356, 8.96], [3.092, 10.142, 5.347], [4.138, 3.494, 8.608], [9.457, 6.16, 18.788], [0.318, 7.84, 21.445], [0.367, 9.591, 23.4], [7.485, 3.94, 17.491], [1.733, 9.59, 21.925], [5.81, 8.938, 13.905], [3.418, 2.892, 15.262], [6.982, 2.583, 21.944], [10.486, 7.993, 19.44], [5.57, 0.838, 21.455], [7.649, 5.9, 17.912], [9.365, 10.023, 14.221], [9.573, 4.334, 23.036], [0.523, 2.656, 15.862], [8.425, 9.587, 23.466], [10.23, 0.822, 15.55], [8.623, 1.206, 16.832], [8.093, 4.333, 21.657], [1.386, 6.148, 19.858], [6.982, 6.084, 21.943], [3.168, 9.588, 23.46], [8.427, 6.087, 23.465], [1.732, 2.589, 21.923], [3.807, -0.11, 14.898], [5.403, 7.702, 19.329], [5.875, 0.641, 17.354], [1.151, 4.715, 17.548], [6.985, 9.585, 21.939], [0.381, 6.891, 15.677], [6.624, 9.46, 19.878], [5.612, 2.583, 23.416], [5.566, 4.332, 21.457], [1.731, 6.09, 21.925], [2.848, 7.84, 21.641], [6.909, 6.221, 19.767], [8.096, 7.835, 21.652], [9.572, 7.836, 23.035], [3.945, 4.118, 19.589], [3.62, 3.86, 17.603], [5.567, 7.829, 21.457], [8.426, 2.583, 23.469], [9.574, 0.836, 23.034], [5.612, 6.081, 23.416], [2.405, 9.598, 18.023], [0.316, 4.338, 21.444], [5.514, 0.538, 19.327], [8.117, 3.253, 14.479], [6.077, 2.636, 15.94], [0.369, 2.589, 23.401], [1.682, 2.639, 17.532], [5.019, 2.502, 19.545], [4.315, 4.337, 23.038], [5.611, 9.585, 23.406], [1.828, 6.524, 16.795], [8.247, 5.744, 15.776], [2.85, 0.837, 21.639], [3.09, 1.066, 17.503], [4.315, 7.836, 23.038], [3.106, 5.72, 15.466], [4.222, 6.102, 19.331], [0.24, 4.617, 19.322], [2.846, 4.342, 21.642], [0.368, 6.087, 23.402], [4.485, 1.329, 16.024], [0.321, 0.843, 21.444], [4.316, 0.836, 23.036], [4.182, 9.465, 19.064], [10.375, 2.646, 18.733], [8.098, 0.836, 21.649], [9.349, 0.875, 18.719], [3.169, 2.588, 23.452], [3.169, 6.09, 23.457], [9.572, 7.478, 13.393], [1.539, 3.334, 13.713], [2.767, 0.357, 13.618], [0.616, 0.387, 17.321], [3.277, 8.099, 16.903], [6.714, 6.773, 12.883], [1.224, 0.848, 14.154], [9.603, 6.218, 14.769], [7.136, 4.174, 15.631], [0.464, 6.563, 12.589], [1.53, 9.446, 19.817], [2.077, 3.191, 19.638], [6.319, 7.385, 17.514], [0.963, 8.138, 17.774], [7.509, 1.606, 19.099], [9.276, 9.473, 19.186], [0.102, 5.221, 13.656], [4.126, 4.362, 15.972], [7.102, 2.079, 17.347], [5.02, 7.492, 15.434]]}, "run_times": ["melt and quench of 2 cells with the learned potential PET-MAD, 64 runs (164 atoms): 3,128 to 5,920 s each on 4 vCPUs (AMD EPYC).", "r²SCAN relaxation, 128 runs (164 atoms): 128 to 1,549 s each on 16 vCPUs (AMD EPYC, Intel Xeon).", "HSE06 single point, 4 runs (164 atoms): 584 to 747 s each on 16 vCPUs (Intel Xeon)."]}